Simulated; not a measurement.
{"formula": "Ca2SiS4", "space_group": "Pnma", "property": "vacancy", "of": {"defect": "S vacancy", "site": ["S", "4c", 0.0532, 0.25, 0.7223], "charge": 0}, "method": {"name": "r²SCAN supercell, relaxed in a fixed cell", "program": "dft", "known_error": "In 25 pure metals the vacancy's energy was 0.3 eV from the measured one on average and up to 1.1 eV off, and five vacancies other than O's in compounds with a gap were 0.2 to 1.1 eV too low; no alloy or metallic compound was checked, and of magnetic compounds only two oxides, whose O vacancies were 0.3 and 0.9 eV too high."}, "notes": ["It is in a supercell of 84 atoms that repeats every 10.3 Å.", "In the compound the chemical potential of S is at most its element's, and wherever it is lower, the vacancy costs less by as much.", "Only the neutral defect was calculated, though in a crystal with a gap a charged one may cost less.", "An element's sites are numbered in the order in which the structure lists them.", "The remaining notes are on the crystal's structure and ground state.", "The gap in r²SCAN is typically 20 to 30% too narrow, by our tests."], "caution": "The crystal's structure or ground state is in some doubt; see the notes after the results.", "values": {"formation_energy_with_its_atom_put_in_its_element_eV": 3.44, "the_same_with_no_atom_moved_eV": 3.86, "element_as": "orthorhombic S₈ (space group Fddd)", "change_of_net_moment_muB": 0.0}, "structure": {"cell": {"a": 13.585, "b": 8.19, "c": 6.218}, "sites": [["Ca", "4a", 0, 0, 0], ["Ca", "4c", 0.227, 0.25, 0.4828], ["Si", "4c", 0.4067, 0.25, 0.9055], ["S", "4c", 0.0532, 0.25, 0.7223], ["S", "4c", 0.4074, 0.25, 0.2455], ["S", "8d", 0.167, 0.5438, 0.2688]], "relaxed_in": "r²SCAN", "starting_structure": "a calculated one from the Materials Project"}, "ground_state": {"method": "r²SCAN", "program": "dft", "energy_above_hull_meV_per_atom": 0, "magnetic_order": "none"}, "notes_on_the_results": {"notes": ["Of the sites that DFT relaxed, the cheapest is S1.", "Relaxing moves the nearest atom, Si, by 0.33 Å inwards.", "The crystal's gap in r²SCAN is 3.54 eV, and the vacancy leaves 2.0 electrons in it, about 0.9 eV above the valence band.", "A learned potential (PET-OMat) gave DFT its first guesses, and found no other low minimum by pushing the atoms around this vacancy. From the undistorted crystal, DFT reached the same energy. Also relaxed: S2, 0.02 eV higher (its largest move is Si's 0.37 Å and its highest filled level lies about 1.0 eV above the valence band); S3, 0.02 eV higher (its largest move is Si's 0.32 Å and its highest filled level lies about 1.1 eV above the valence band).", "The remaining notes are on the crystal's structure and ground state.", "Learned potentials relaxed some other structures of this formula and put them higher, and DFT didn't calculate them, so one may still be lower."]}, "run_times": {"this_property": ["The learned potential PET-OMat, relaxations of a supercell with a vacancy (83 atoms, 3 defect positions): 39 s on 16 vCPUs (Intel Xeon).", "r²SCAN relaxation in a fixed cell, 7 runs (4 k-points): from 30 s (84 atoms, 4 steps) to 94 s (83 atoms, 8 steps) on 16 vCPUs, summing to 5.2 min.", "r²SCAN single point, 18 runs (83 atoms): from 17 s (4 k-points) to 48 s (4 k-points, spin-polarised) on 16 vCPUs (AMD EPYC), summing to 11 min.", "r²SCAN single point, 2 runs (28 atoms): 16 s (12 k-points) and 32 s (36 k-points) on 4 vCPUs (AMD EPYC).", "Together these used 4.6 vCPU-hours.", "Its runs, timed or not, include those on the perfect crystal, but not any shared ones behind its element's energy."]}}